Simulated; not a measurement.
{"fragment": "NO", "formula": "NO", "face": "CoSi(100)", "about": "Part of a network of reactions for the thermal atomic layer deposition of CoSi on itself. The slab was cut from the crystal at rev-vdW-DF2's lattice (a = 4.419 Å), and is 7.5 Å thick, with its lowest 50% of atoms held and Co and Si outermost. In rev-vdW-DF2 it had the lowest surface energy, by only 1 to 3%, of 29 endings of 6 low-index faces that aren't polar, each in its smallest cell, at chemical potentials midway between those of the film's equilibria with its two neighbouring solids. In rev-vdW-DF2's tests of this slab with Cl, CO and an adatom, a finer k-mesh than the energies' moved an energy of adsorption by up to 0.008 eV (0.5%), a wider cell (where the site was the same) by 0.005 eV (0.3%), and more held layers by 0.01 eV (0.7%), where the percentages are of those energies' mean size. The clean slab has no moment in rev-vdW-DF2, but r²SCAN+rVV10 has a magnetic state that is 20 meV an atom lower, which isn't used.", "method": "Plane-wave PAW DFT. rev-vdW-DF2 made the structures and vibrations, from starts that learned potentials proposed, and r²SCAN+rVV10, optB88-vdW and RPBE are single points on those structures. optB88-vdW is close kin to rev-vdW-DF2, so their agreement shows little, and RPBE has no dispersion, so it binds large fragments too weakly. A star marks what is adsorbed. Each fragment is alone in its cell on a clean face, where a film that grows is crowded and rough. Energies are electronic, with no zero-point energy unless they say so. The slab is Co48Si48, with its lowest 48 atoms held, in a cell of 1.17 nm² by 22.5 Å, with a dipole correction. Its k-mesh is 2×2 shifted for structures and 3×3 for energies, which are extrapolated from a Gaussian smearing of 0.2 eV. Each energy had a search for lower electronic states. rev-vdW-DF2's also tested for a magnet, and the other methods have spin only where it found one. Free molecules and solids were relaxed in rev-vdW-DF2 too, in cells and meshes of their own, and each method has one cutoff for them and the slab. Atoms count as bonded within 1.22 times the sum of their covalent radii plus 0.1 Å, and hollows of different stacking aren't told apart. Wavenumbers are with the slab held still, so by the reduced mass the stretch of a bond to one of its atoms is too low, by up to about half where that atom is much the lighter.", "search": "The learned potential PET-MAD relaxed 40 starts, which were made by docking it at random sites. It then tried 16 changes to the lowest. Another learned potential relaxed 48 more starts. DFT relaxed 2 of the proposed structures.", "known_errors": ["Against 9 binding energies of H, O and small molecules on Ru, Rh and Ir, derived from measurements, the mean absolute error was 0.33 eV (29% of the mean size) in rev-vdW-DF2, 0.49 (43%) in r²SCAN+rVV10, 0.33 (29%) in optB88-vdW and 0.29 (25%) in RPBE. In rev-vdW-DF2, all of them were too strong. RPBE's error is mostly that of NH₃ and two alkanes, which it binds too weakly or not at all. In rev-vdW-DF2, 7 differences between them of over 0.2 eV (0.61 on average) were 25% off, and 100% had the right sign. So rev-vdW-DF2 missed our pass mark (0.2 eV and 25%, with differences under 50% off and 85% right in sign). Trends between faces are barely tested. No measured case had a halogen, a precursor or a large ligand, or was on Mo or a compound.", "A random 75 early fragments were searched again, about three times as hard and from another seed. In rev-vdW-DF2 that found a state over 0.1 eV lower (3% of a mean formation energy) in 6 of them, by at most 0.8 eV. The larger ones among them had had about 50 to 65 starts on PET-MAD, where later ones have 112."], "first_starts_that_became_something_else_on_PET-MAD": {"N* + O*": 3}, "adsorption_energy_eV": {"reaction": "NO(g) → NO*", "unpaired_electrons_in_the_gas": 1, "rev-vdW-DF2": -2.54, "r²SCAN+rVV10": -2.53, "optB88-vdW": -2.47, "RPBE": -2.09, "range": "0.45 eV, 19% of their mean size (0.07 eV without RPBE)", "signs": "agree"}, "formation_energy_eV": {"reaction": "NH3(g) + H2O(g) → NO* + 2.5 H2(g)", "rev-vdW-DF2": 1.68, "r²SCAN+rVV10": 1.93, "optB88-vdW": 1.63, "RPBE": 2.01, "range": "0.38 eV, 21% of their mean size (0.30 eV without RPBE)", "signs": "agree"}, "desorption": {"about": "Whole, by detailed balance with an ideal gas, assuming that every collision sticks with no barrier, on 15 sites a nm². It may react sooner. The adsorbate's atoms vibrate harmonically on a rigid slab, with imaginary modes and those under 50 cm⁻¹ raised to that, which understates the entropy of what is loosely bound.", "°C": [200, 300, 400], "rev-vdW-DF2_zero_point_change_on_adsorbing_eV": 0.08, "free_energy_of_adsorption_at_10_Pa_eV": {"rev-vdW-DF2": [-1.34, -1.11, -0.88], "r²SCAN+rVV10": [-1.34, -1.1, -0.87], "optB88-vdW": [-1.28, -1.04, -0.81], "RPBE": [-0.89, -0.66, -0.43]}, "log10_rate_constant_per_s": {"rev-vdW-DF2": [-10.1, -5.6, -2.5], "r²SCAN+rVV10": [-10.1, -5.6, -2.4], "optB88-vdW": [-9.5, -5.1, -2.0], "RPBE": [-5.4, -1.7, 0.9], "range": [4.7, 3.9, 3.4], "range_without_RPBE": [0.6, 0.5, 0.5]}}, "in_rev-vdW-DF2": {"bonded": "N to 1 Co", "bonds_to_the_slab_Å": {"N1–Co(s)": [1.65]}, "own_bonds_Å": {"N1–O2": 1.17}, "bader_charge_e": -0.29, "bader_charges_e": {"N1": 0.08, "O2": -0.37}, "work_function_eV": {"clean": 4.79, "with_it": 4.81}, "d_band_centre_of_the_bonded_atoms_when_clean_eV": -1.05, "largest_move_of_a_slab_atom_Å": 0.24, "wavenumbers_cm-1": "45 54 384 414 498 1806", "poses_and_their_eV_above_it_on_the_structures_mesh": [["N to 1 Co", 0.0], ["N to 1 Co and 2 Si; O to 1 Co", 0.79]], "structure_Å": "N1 0.00 0.00 1.81; O2 -0.01 0.06 2.98; Co(s) -0.01 -0.04 0.17"}, "run_times": ["a search for a fragment's poses with the learned potential PET-MAD (98 atoms): 158 s on 16 vCPUs (AMD EPYC).", "relaxations with a learned potential, and not DFT (98 atoms): 8 s on one shared H100.", "rev-vdW-DF2 relaxation of a slab, 3 runs (96 to 98 atoms): 26 to 79 s each on 16 vCPUs (AMD EPYC).", "rev-vdW-DF2 single point on a slab, with a search for lower electronic states, 3 runs (96 to 98 atoms): 20 to 561 s each on 16 vCPUs (AMD EPYC).", "r²SCAN+rVV10 single point on a slab, with a search for lower electronic states, 2 runs (96 to 98 atoms): 140 to 179 s each on 16 vCPUs (AMD EPYC).", "optB88-vdW single point on a slab, with a search for lower electronic states, 2 runs (96 to 98 atoms): 38 to 66 s each on 16 vCPUs (AMD EPYC).", "RPBE single point on a slab, with a search for lower electronic states, 2 runs (96 to 98 atoms): 33 to 52 s each on 16 vCPUs (AMD EPYC).", "rev-vdW-DF2 force constants of an adsorbate by finite differences in the DFT code (98 atoms): 286 s on 16 vCPUs (AMD EPYC)."]}